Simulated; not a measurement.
{"formula": "YNiZn", "space_group": "P-62m", "property": "relaxed structure and formation energy", "method": {"name": "r²SCAN", "program": "dft", "known_error": "On alloys and other crystals with few anions or none in our tests, it missed measured formation enthalpies by 0.05 eV per atom and volumes by 1.5% on average. Its competing phases and elements may have used any of our builds. Put on one zero, their energies agreed within 0.13 meV per atom in nine of ten, but about one magnetic run in fifty ended in another state."}, "notes": ["A learned potential took the relaxation's first steps, and DFT finished it. No distortion of lower symmetry was looked for, except any that an order of spins or orbitals brings, so the crystal may be unstable against one.", "The hull is built from a list of measured and predicted phases of these elements, in the same method. Most of those were relaxed by a learned potential and then loosely by DFT, which in a few left the potential's cell as it was.", "In our tests the cohesive energies of 22 transition metals missed by 0.4 eV per atom on average, and a compound carries its elements' errors in proportion.", "The states at the Fermi level are averaged over about 0.1 eV.", "A label such as Ni1 counts that element's sites, in the structure's order.", "The formation energy is relative to hcp Y (ferromagnetic in r²SCAN, unlike the real metal; the moments lower that metal by about 40 meV per Y atom), ferromagnetic fcc Ni and hcp Zn."], "values": {"formation_energy_eV_per_atom": -0.422, "energy_above_hull_meV_per_atom": 12, "cohesive_energy_eV_per_atom": 3.84, "band_gap_eV": 0.0, "states_at_fermi_level_per_eV_per_atom": 0.75, "unenhanced_sommerfeld_coefficient_mJ_per_K2_per_mol_of_atoms": 1.76, "density_g_per_cm3": 6.69, "volume_Å3_per_atom": 17.62, "magnetic_order": "none", "dimensions_of_bonding": 3, "is_polar": false, "nearest_neighbours_Å": {"Ni–Zn": 2.51, "Y–Ni": 2.82}, "neighbours": {"Y": "5 Ni (4 at 2.82 and 1 at 2.87 Å), 6 Zn (2 at 3.08 and 4 at 3.12 Å) and 6 Y (4 at 3.66 and 2 at 3.74 Å)", "Ni1": "6 Zn at 2.51 Å and 3 Y at 2.87 Å", "Ni2": "3 Zn at 2.72 Å and 6 Y at 2.82 Å", "Zn": "4 Ni (2 at 2.51 and 2 at 2.72 Å), 2 Zn at 2.90 Å and 6 Y (2 at 3.08 and 4 at 3.12 Å)"}, "shortest_distances_of_other_pairs_Å": {"Ni–Ni": 3.74}, "lowest_mixture_of_other_formulas": [{"formula": "Y3Ni6Zn2", "space_group": "Im-3m", "share_of_atoms": 0.367, "formation_energy_eV_per_atom": -0.42, "structure_is_from": "Alexandria"}, {"formula": "Y2Ni2Zn", "space_group": "Immm", "share_of_atoms": 0.333, "formation_energy_eV_per_atom": -0.426, "structure_is_by_analogy": true}, {"formula": "YZn2", "space_group": "Imma", "share_of_atoms": 0.3, "formation_energy_eV_per_atom": -0.453, "structure_is_by_analogy": true}], "energy_above_that_mixture_meV_per_atom": 10}, "structure": {"cell": {"a": 6.995, "c": 3.742}, "sites": [["Y", "3f", 0.4101, 0, 0], ["Ni", "1a", 0, 0, 0], ["Ni", "2d", "1/3", "2/3", 0.5], ["Zn", "3g", 0.7603, 0, 0.5]], "relaxed_in": "r²SCAN", "before_relaxation": {"source": "a guess, made by putting other elements into another crystal's structure, and relaxing or resizing it with learned potentials", "space_group": "P-62m", "cell": {"a": 7.007, "c": 3.76}, "sites": [["Y", "3f", 0.4104, 0, 0], ["Ni", "1a", 0, 0, 0], ["Ni", "2d", "1/3", "2/3", 0.5], ["Zn", "3g", 0.7611, 0, 0.5]]}}, "notes_on_the_results": {"notes": ["The crystal lies 12 meV per atom above another structure of this formula, one built by analogy with a form of YPdZn, in space group Pnma. That structure has a formation energy of −0.434 eV per atom and 17.6 Å³ per atom, and is listed with 12 atoms in its primitive cell. On its own mesh of k-points, that structure's gap is zero in r²SCAN.", "The relaxed crystal is itself among the listed phases, one built by analogy with a form of TbNiZn.", "No lower state came from starting with parallel or opposed spins."]}, "run_times": {"relaxation_and_ground_state": ["The learned potential PET-OMat, first guess at the structure, which DFT may not use (9 atoms): 10 s on 4 vCPUs (AMD EPYC).", "r²SCAN single point, 9 runs (9 atoms): from 12 s (250 k-points, light settings) to 58 s (250 k-points, spin-polarised, light settings) on 4 vCPUs (Intel Xeon), summing to 4.3 min.", "r²SCAN single point (18 atoms, 5×5×5 k-mesh, spin-polarised, light settings): 12 s on 16 vCPUs (Intel Xeon).", "r²SCAN relaxation (9 atoms, 270 k-points, 5 steps): 50 s on 4 vCPUs (Intel Xeon).", "r²SCAN single point with band energies (9 atoms, 396 k-points, bands at 148 k-points): 15 s on 16 vCPUs (Intel Xeon).", "Together these used 28 vCPU-minutes."]}}